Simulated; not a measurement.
{"formula": "Cs6K3AlSb4", "space_group": "P6_3/mmc", "property": "large polarons", "method": {"name": "r²SCAN+rVV10, by Fröhlich's model and Feynman's solution of it, from the band masses, the Born charges and the vibrations at Γ, with the response to a field in r²SCAN", "program": "dft", "known_error": "In our tests on six simple semiconductors and halides, the electrons' coupling lay within 20% of the value that follows from measurements in five (listed by Devreese, arXiv:cond-mat/0004497) and was half of it in CuCl (whose measured phonon we took from memory), and holes, edges of d or f bands and compounds of Pb, Bi or Po weren't tested."}, "notes": ["Spin–orbit coupling is left out. Where an edge is made of the levels of Sb, other than s levels, it can change that carrier's mass severalfold, and the other values change with the mass.", "Masses are in electron masses, at the polar phonons' energy from each band edge, and α is the Fröhlich coupling. The model leaves out short-range forces, which can trap a carrier whatever its α.", "The remaining notes are on the crystal's structure and ground state.", "Without spin–orbit coupling, a narrow gap in r²SCAN+rVV10 of a compound of Sb, Te, Hg or Tl can be too wide as well as too narrow."], "caution": "Some of these results are doubtful; see the notes after them.", "values": {"electron_frohlich_coupling": 1.41, "electron_polaron_binding_meV": 18, "electron_polaron_mass_m_e": null, "hole_frohlich_coupling": 2.47, "hole_polaron_binding_meV": 32, "hole_polaron_mass_m_e": 1.8, "mean_longitudinal_polar_phonon_meV": 13}, "structure": {"cell": {"a": 10.948, "c": 11.463}, "sites": [["Cs", "12k", 0.2094, 0.4188, 0.5426], ["K", "6h", 0.1193, 0.2386, 0.25], ["Al", "2c", "1/3", "2/3", 0.25], ["Sb", "2a", 0, 0, 0], ["Sb", "6h", 0.4731, 0.9462, 0.25]], "relaxed_in": "r²SCAN+rVV10", "starting_structure": "a measured one from the Crystallography Open Database"}, "ground_state": {"method": "r²SCAN+rVV10", "program": "dft", "energy_above_hull_meV_per_atom": 0, "magnetic_order": "none"}, "notes_on_the_results": {"notes": ["ε∞ is 6.02 and ε₀ is 10.6, and 1/ε∞ − 1/ε₀, as a mean over directions, is 0.0723. The longitudinal polar modes that screen most lie between 8 and 16 meV.", "Electrons, at Γ: the conductivity mass is 0.26, and α uses ⟨√m⟩² = 0.32. Summed over the polar modes, α is 1.41, and with a mean phonon of 13 meV the length √(ħ/2mω) is 30.9 Å. The polaron is bound by 18.0 meV, and its mass is 0.34. With the band's anisotropy, the coupling adds to the polaron's mass, to first order, as α = 1.59 would in a round band. By direction and band, the masses run from about 0.20 to 0.67 or more, so one mass stands for them only roughly. The band is no ellipsoid, and by a rough estimate its warping could change the polaron's mass by over a fifth. So the polaron's mass counts as no value.", "Holes, at Γ: the conductivity mass is 1.0, and α uses ⟨√m⟩² = 1.0. Summed over the polar modes, α is 2.47, and with a mean phonon of 13 meV the length √(ħ/2mω) is 17.1 Å. The polaron is bound by 32.2 meV, and its mass is 1.8. With the band's anisotropy, the coupling adds to the polaron's mass, to first order, as α = 2.83 would in a round band.", "Each band within 0.12 eV of an edge is calculated out to 0.4 Å⁻¹ from it, and interpolated smoothly between the calculated directions. The conductivity mass is from the carriers' mean squared speed in those bands, by Boltzmann's weights. Their kT is set to two fifths of the phonons' energy, so that a parabolic band's current would be carried at that energy.", "For the coupling and the range of masses, a band is taken as a parabola in each direction, which understates α and the polaron's mass where it flattens further out. Where it doesn't reach the phonons' energy, the parabola is fitted where it comes nearest to that, and is rough. In the coupling, a split-off band counts by its Boltzmann factor at 300 K, or is left out if it's over 0.04 eV away and flat in some direction. A polaron's mass is the conductivity mass times the factor that Feynman's whole solution gives for the ellipsoid that best fits its band.", "With so narrow a calculated gap, ε∞ and a light band's mass can be far off, and the polarons' values with them."]}, "run_times": {"this_property": ["r²SCAN+rVV10 finite-difference Γ-point phonons with their ground state (28 atoms, 3×3×3 k-mesh): 3.5 min on 16 vCPUs (AMD EPYC).", "r²SCAN DFPT permittivity and Born charges with their ground state (28 atoms, 3×3×3 k-mesh, further k-points of its own for the field's response): 95 s on 16 vCPUs (AMD EPYC).", "r²SCAN+rVV10 single point with band energies (28 atoms, 18 k-points, bands at 42 k-points): 43 s on 16 vCPUs (AMD EPYC).", "r²SCAN+rVV10 single point with band energies (28 atoms, 18 k-points, bands at 169 k-points): 88 s on 16 vCPUs (Intel Xeon).", "Together these used 1.9 vCPU-hours."]}}